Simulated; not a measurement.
{"formula": "TaI2Br2", "space_group": "Immm", "property": "spin–orbit splittings at the band edges", "method": {"name": "r²SCAN with spin–orbit coupling", "program": "dft", "known_error": "In our tests on 11 semiconductors with no atom heavier than tellurium, r²SCAN's split-off energies were typically 5% under the measured ones (in Carrier and Wei, arXiv:cond-mat/0403409), while its gaps are usually too narrow, and its spin splittings have had only one test against measurement (Sakano et al., arXiv:1205.3005)."}, "notes": ["The bands, and so the gap, were made self-consistent with spin–orbit coupling, with no atom moved.", "The crystal has an inversion, which with time reversal keeps every level twofold, so no band's spins are split.", "Coordinates of k are in the reciprocal axes of the conventional cell.", "The remaining notes are on the crystal's structure and ground state.", "The gap of a halide in r²SCAN+rVV10 is typically 25 to 35% too narrow, by our tests."], "values": {"r²SCAN_gap_without_the_coupling_eV": 1.21, "r²SCAN_gap_with_the_coupling_eV": 1.15, "valence_top_at": "near k = (0, 0, 0.33)", "conduction_bottom_at": "near k = (0, 0.08, 0)", "valence_spin_splitting_meV": 0, "valence_spin_splitting_coefficient_α_eV_Å": 0, "conduction_spin_splitting_meV": 0, "conduction_spin_splitting_coefficient_α_eV_Å": 0}, "structure": {"cell": {"a": 7.551, "b": 8.547, "c": 10.094}, "sites": [["Ta", "4e", 0.209, 0, 0], ["I", "4i", 0, 0, 0.2232], ["I", "4j", 0.5, 0, 0.1891], ["Br", "8n", 0.2371, 0.2879, 0]], "relaxed_in": "r²SCAN+rVV10", "starting_structure": "a calculated one, made by putting other elements into a structure from the Materials Project or the Crystallography Open Database and relaxing it with the learned potential PET-OMat"}, "ground_state": {"method": "r²SCAN+rVV10", "program": "dft", "energy_above_hull_meV_per_atom": 0, "magnetic_order": "none"}, "notes_on_the_results": {"notes": ["Without the coupling, neither edge is a threefold level that lies clear of the other bands, so no split-off energy is given."]}, "run_times": {"this_property": ["r²SCAN single point, 2 runs (10 atoms): 6 s (3×3×3 k-mesh) and 19 s (5×5×5 k-mesh) on 4 vCPUs.", "r²SCAN single point with band energies, 3 runs (10 atoms, 3×3×3 k-mesh): from 11 s (bands at 8 k-points) to 13 s (bands at 53 k-points) on 4 vCPUs, summing to 36 s.", "r²SCAN+SOC single point with band energies (10 atoms, 3×3×3 k-mesh, with a search for the band edges over many further k-points): 6 s on 16 vCPUs (AMD EPYC).", "Together these used 5.7 vCPU-minutes."]}}